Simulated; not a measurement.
{"formula": "K3TeCl", "space_group": "P2_1/m", "property": "spin–orbit splittings at the band edges", "method": {"name": "r²SCAN with spin–orbit coupling", "program": "dft", "known_error": "In our tests on 11 semiconductors with no atom heavier than tellurium, r²SCAN's split-off energies were typically 5% under the measured ones (in Carrier and Wei, arXiv:cond-mat/0403409), while its gaps are usually too narrow, and its spin splittings have had only one test against measurement (Sakano et al., arXiv:1205.3005)."}, "notes": ["The bands, and so the gap, were made self-consistent with spin–orbit coupling, with no atom moved.", "The crystal has an inversion, which with time reversal keeps every level twofold, so no band's spins are split.", "Coordinates of k are in the reciprocal axes of the conventional cell.", "The remaining notes are on the crystal's structure and ground state.", "The gap in r²SCAN+rVV10 is typically 20 to 30% too narrow, by our tests."], "structure": {"cell": {"a": 8.885, "b": 4.814, "c": 9.162, "beta": 97.31}, "sites": [["K", "2e", 0.0945, 0.25, 0.3187], ["K", "2e", 0.3187, 0.25, 0.9633], ["K", "2e", 0.6215, 0.25, 0.384], ["Te", "2e", 0.6433, 0.25, 0.7724], ["Cl", "2e", 0.1398, 0.25, 0.6575]], "relaxed_in": "r²SCAN+rVV10", "starting_structure": "a calculated one from the Alexandria database"}, "values": {"r²SCAN_gap_without_the_coupling_eV": 1.95, "r²SCAN_gap_with_the_coupling_eV": 1.89, "valence_top_at": "near k = (0.25, 0, −0.25)", "conduction_bottom_at": "Γ", "valence_spin_splitting_meV": 0, "valence_spin_splitting_coefficient_α_eV_Å": 0, "conduction_spin_splitting_meV": 0, "conduction_spin_splitting_coefficient_α_eV_Å": 0}, "ground_state": {"method": "r²SCAN+rVV10", "program": "dft", "energy_above_hull_meV_per_atom": 56, "magnetic_order": "none"}, "notes_on_the_results": {"notes": ["Without the coupling, neither edge is a threefold level that lies clear of the other bands, so no split-off energy is given."]}, "run_times": {"this_property": ["r²SCAN single point (10 atoms, 24 k-points): 7 s on 4 vCPUs (Intel Xeon Platinum 8488C).", "r²SCAN single point (10 atoms, 100 k-points): 2 s on one H100 GPU.", "r²SCAN single point with band energies, 2 runs (10 atoms, 24 k-points): 18 s (bands at 10 k-points) and 20 s (bands at 70 k-points) on 4 vCPUs (Intel Xeon).", "r²SCAN+SOC single point with band energies (10 atoms, 24 k-points, with a search for the band edges over many further k-points): 26 s on 16 vCPUs (Intel Xeon).", "Together these used 9.9 vCPU-minutes and 2 s of an H100."]}}